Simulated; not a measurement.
{"step": "CNH2* → CNH* + H*", "face": "NiSi(111)", "about": "Part of a network of reactions for the thermal atomic layer deposition of NiSi on itself. The slab was cut from the crystal at rev-vdW-DF2's lattice (a = 5.156, b = 3.364, c = 5.600 Å), and is 8.2 Å thick, with its lowest 57% of atoms held and Ni and Si outermost. In rev-vdW-DF2 it had the lowest surface energy, by only 1 to 3%, of 39 endings of 9 low-index faces that aren't polar, each in its smallest cell, at chemical potentials midway between those of the film's equilibria with its two neighbouring solids. In rev-vdW-DF2's tests of this slab with Cl, CO and an adatom, a finer k-mesh than the energies' moved an energy of adsorption by up to 0.01 eV (0.8%), a wider cell (where the site was the same) by 0.009 eV (0.7%), and more held layers by 0.03 eV (2.3%), where the percentages are of those energies' mean size.", "method": "Plane-wave PAW DFT in our DFT code. rev-vdW-DF2 made the structures and vibrations, from starts that learned potentials proposed, and r²SCAN+rVV10, optB88-vdW and RPBE are single points on those structures. optB88-vdW is close kin to rev-vdW-DF2, so their agreement shows little, and RPBE has no dispersion, so it binds large fragments too weakly. A star marks what is adsorbed. Each fragment is alone in its cell on a clean face, where a film that grows is crowded and rough. Energies are electronic, with no zero-point energy unless they say so. The slab is Ni42Si48, with its lowest 51 atoms held, in a cell of 1.16 nm² by 25 Å, with a dipole correction. Its k-mesh is 2×2 shifted for structures and 3×3 shifted for energies, which are extrapolated from a Gaussian smearing of 0.2 eV. Each energy had a search for lower electronic states. rev-vdW-DF2's also tested for a magnet, and the other methods have spin only where it found one. Wavenumbers are with the slab held still, so by the reduced mass the stretch of a bond to one of its atoms is too low, by up to about half where that atom is much the lighter. Reactants and products are each at their lowest found, and apart, from runs that aren't among those timed here. Atoms count as bonded within 1.22 times the sum of their covalent radii plus 0.1 Å, and hollows of different stacking aren't told apart.", "search": "The learned potential PET-MAD began 18 scans and 40 guesses with the bonds half made, and refined the lowest, which it also tried at 24 other places. Another learned potential climbed from 32 copies of the lowest tops. DFT tried 1 of the lowest paths, and a lower one may exist. Moves between sites and conformers are taken to be faster than the step. One calculator jumped between all these structures, which is the likely cause of any warning on its trajectory's energy.", "known_errors": ["Against 15 barriers of small molecules on Ru, Rh, Ir and NiAl, derived from measurements (three are those of functionals that match molecular beams, one of them RPBE), the mean absolute error was 0.41 eV (46% of the mean size) in rev-vdW-DF2, 0.50 (55%) in r²SCAN+rVV10, 0.35 (39%) in optB88-vdW and 0.16 (18%) in RPBE. On average rev-vdW-DF2 put the 7 from the gas 0.56 eV (77%) too low, the 5 splittings on the surface 0.29 eV (31%) too low and the 3 recombinations 0.28 eV (22%) too high. In rev-vdW-DF2, 29 differences between them of over 0.2 eV (0.87 on average) were 58% off, and 86% had the right sign. So rev-vdW-DF2 missed our pass mark (0.2 eV and 25%, with differences under 50% off and 85% right in sign). RPBE met it. Trends between faces are barely tested. No measured case had a halogen, a precursor or a large ligand, or was on Mo or a silicide.", "A random 162 steps were searched again on PET-MAD alone, about three times as hard and from another seed. In rev-vdW-DF2 its top was over 0.1 eV lower (about 14% of a typical barrier) in 24, and that much higher in 11. Only 10 of the lower ones were converged saddles that lead to the products, and those were at most 0.5 eV lower.", "As a test of the program alone, VASP made r²SCAN+rVV10 single points on the same structures for 1099 steps of smaller fragments without spin. Its barriers differed from our DFT code's by a mean 0.004 eV (0.6% of their mean size), and by at most 0.03."], "outcome": "The top is a saddle that was converged on DFT's forces, with a negative curvature along its mode. DFT relaxations from its two sides gave the structures before and after it. Those could stop at 0.05 eV/Å, so either may be a shelf and no true minimum.", "top_above_the_reactants_eV": {"rev-vdW-DF2": 0.8, "r²SCAN+rVV10": 0.87, "optB88-vdW": 0.8, "RPBE": 0.84, "range": "0.07 eV, 8% of their mean size (0.07 eV without RPBE)"}, "reaction_energy_eV": {"rev-vdW-DF2": -0.24, "r²SCAN+rVV10": -0.28, "optB88-vdW": -0.3, "RPBE": -0.26, "range": "0.06 eV, 22% of their mean size (0.06 eV without RPBE)", "signs": "agree"}, "rates": {"about": "By transition-state theory, at kT/h over the highest in free energy of the top and the two sides, with no tunnelling, diffusion or count of equivalent paths. Where two fragments meet, a constant is per site, and is to be multiplied by both coverages. The adsorbate's atoms vibrate harmonically on a rigid slab, with imaginary modes and those under 50 cm⁻¹ raised to that, which understates the entropy of what is loosely bound.", "°C": [200, 300, 400], "forward": {"rev-vdW-DF2_zero_point_change_to_the_top_eV": -0.22, "rev-vdW-DF2_prefactor_over_the_top_at_300_°C_per_s": "8.4e+12", "log10_rate_constant_per_s": {"rev-vdW-DF2": [6.7, 7.8, 8.7], "r²SCAN+rVV10": [5.9, 7.2, 8.1], "optB88-vdW": [6.6, 7.8, 8.6], "RPBE": [6.3, 7.5, 8.4], "range": [0.8, 0.6, 0.6], "range_without_RPBE": [0.8, 0.6, 0.6]}}, "backward": {"rev-vdW-DF2_zero_point_change_to_the_top_eV": -0.06, "rev-vdW-DF2_prefactor_over_the_top_at_300_°C_per_s": "4.5e+12", "log10_rate_constant_per_s": {"rev-vdW-DF2": [2.3, 4.1, 5.4], "r²SCAN+rVV10": [1.1, 3.1, 4.5], "optB88-vdW": [1.5, 3.5, 4.9], "RPBE": [1.7, 3.6, 5.0], "range": [1.2, 1.0, 0.9], "range_without_RPBE": [1.2, 1.0, 0.9]}}}, "in_rev-vdW-DF2": {"apart": {"CNH2*": "C to 1 Ni and 2 Si; N to 1 Si", "CNH*": "C to 1 Ni and 2 Si; N to 1 Si", "H*": "H to 1 Si"}, "along_the_path": {"before": {"eV_against_the_top_on_the_structures_mesh": -0.77, "parting_N2–H4_Å": 1.04, "bonded": "C to 1 Ni and 2 Si; N to 1 Si"}, "top": {"eV_against_the_top_on_the_structures_mesh": 0.0, "parting_N2–H4_Å": 1.56, "bonded": "C to 1 Ni and 2 Si; N to 1 Si; H to 1 Si"}, "after": {"eV_against_the_top_on_the_structures_mesh": -0.5, "parting_N2–H4_Å": 2.48, "bonded": "C to 1 Ni and 2 Si; N to 1 Si; H to 1 Ni and 1 Si"}}, "at_the_top": {"bonds_to_the_slab_Å": {"C1–Si(s)": [1.86, 1.91], "C1–Ni(s)": [2.07], "N2–Si(s)": [1.85], "H4–Si(s)": [1.74]}, "own_bonds_Å": {"C1–N2": 1.44, "N2–H3": 1.03}, "bader_charge_e": -2.16, "bader_charges_e": {"C1": -1.15, "N2": -1.29, "H3": 0.38, "H4": -0.1}, "work_function_eV": {"clean": 4.92, "with_it": 4.53}, "d_band_centre_of_the_bonded_atoms_when_clean_eV": -2.19, "largest_move_of_a_slab_atom_Å": 0.34, "wavenumbers_cm-1": "1066i 344 363 412 524 636 665 843 1011 1052 1177 3359", "structure_Å": "C1 0.00 0.00 0.33; N2 0.18 -1.19 1.13; H3 0.24 -1.08 2.14; H4 -1.14 -1.94 0.79; Ni(s) 0.56 -0.60 -1.57; Si(s) -1.59 0.41 -0.54; Si(s) 1.53 1.02 -0.19; Si(s) 1.33 -2.11 0.01; Si(s) -1.86 -3.16 -0.22"}}, "run_times": ["a search for a fragment's poses with the learned potential PET-MAD (94 atoms): 205 s on 16 vCPUs (AMD EPYC).", "a search for a step's saddles with the learned potential PET-MAD (94 atoms): 1,167 s on 16 vCPUs (AMD EPYC).", "rev-vdW-DF2 search for a saddle and its ends in our DFT code, with the learned potential PET-MAD choosing the steps (94 atoms): 521 s on 16 vCPUs (AMD EPYC).", "rev-vdW-DF2 relaxation of a slab in our DFT code (90 atoms): 40 s on 16 vCPUs (AMD EPYC).", "rev-vdW-DF2 single point on a slab in our DFT code, with a search for lower electronic states, 3 runs (90 to 94 atoms): 27 to 310 s each on 16 vCPUs (AMD EPYC).", "r²SCAN+rVV10 single point on a slab in our DFT code, with a search for lower electronic states, 2 runs (90 to 94 atoms): 126 to 221 s each on 16 vCPUs (AMD EPYC).", "optB88-vdW single point on a slab in our DFT code, with a search for lower electronic states, 2 runs (90 to 94 atoms): 44 to 73 s each on 16 vCPUs (AMD EPYC).", "RPBE single point on a slab in our DFT code, with a search for lower electronic states, 2 runs (90 to 94 atoms): 29 to 85 s each on 16 vCPUs (AMD EPYC).", "searches for saddles and their ends with a learned potential, and not DFT (94 atoms): 23 s on one shared H100.", "rev-vdW-DF2 force constants of an adsorbate by finite differences in our DFT code (94 atoms): 565 s on 16 vCPUs (AMD EPYC)."]}